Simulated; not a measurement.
{"formula": "MgIr2Al2", "space_group": "P4/mbm", "property": "relaxed structure and formation energy", "method": {"name": "r²SCAN", "program": "our DFT code", "known_error": "On alloys and other crystals with few anions or none in our tests, it missed measured formation enthalpies by 0.05 eV per atom and volumes by 1.5% on average. Its competing phases and elements may have used any of our builds. Put on one zero, their energies agreed within 0.13 meV per atom in nine of ten, but about one magnetic run in fifty ended in another state."}, "notes": ["A learned potential took the relaxation's first steps, and DFT finished it. No distortion of lower symmetry was looked for, except any that an order of spins or orbitals brings, so the crystal may be unstable against one.", "The values with spin–orbit coupling rest on a further run, with no atom moved. All the others leave it out. In our tests on six compounds, our DFT code and VASP differed by 0.01 eV per atom on average in the coupling's effect on the formation energy.", "The hull is built from a list of measured and predicted phases of these elements, in the same method. Most of those were relaxed by a learned potential and then loosely by DFT, which in a few left the potential's cell as it was.", "In our tests the cohesive energies of 22 transition metals missed by 0.4 eV per atom on average, and a compound carries its elements' errors in proportion.", "The states at the Fermi level are averaged over about 0.1 eV.", "The formation energy is relative to hcp Mg, fcc Ir and fcc Al."], "structure": {"cell": {"a": 7.208, "c": 2.907}, "sites": [["Mg", "2a", 0, 0, 0], ["Ir", "4g", 0.1522, 0.6522, 0], ["Al", "4h", 0.3565, 0.8565, 0.5]], "relaxed_in": "r²SCAN", "before_relaxation": {"source": "a calculated one from the Alexandria database", "space_group": "P4/mbm", "cell": {"a": 7.273, "c": 2.925}, "sites": [["Mg", "2a", 0, 0, 0], ["Ir", "4g", 0.1519, 0.6519, 0], ["Al", "4h", 0.3561, 0.8561, 0.5]]}}, "values": {"formation_energy_eV_per_atom": -0.797, "energy_above_hull_meV_per_atom": 50, "cohesive_energy_eV_per_atom": 5.43, "band_gap_eV": 0.0, "states_at_fermi_level_per_eV_per_atom": 0.24, "unenhanced_sommerfeld_coefficient_mJ_per_K2_per_mol_of_atoms": 0.57, "density_g_per_cm3": 10.17, "volume_Å3_per_atom": 15.11, "magnetic_order": "none", "formation_energy_with_spin_orbit_eV_per_atom": -0.77, "band_gap_with_spin_orbit_eV": 0.0, "states_at_fermi_level_with_spin_orbit_per_eV_per_atom": 0.26, "dimensions_of_bonding": 3, "is_polar": false, "nearest_neighbours_Å": {"Ir–Al": 2.54, "Mg–Ir": 2.74}, "neighbours": {"Mg": "4 Ir at 2.74 Å, 2 Mg at 2.91 Å and 8 Al at 3.13 Å", "Ir": "6 Al (2 at 2.54 and 4 at 2.58 Å), 2 Mg at 2.74 Å and 3 Ir (2 at 2.91 and 1 at 3.10 Å)", "Al": "6 Ir (2 at 2.54 and 4 at 2.58 Å), 3 Al (2 at 2.91 and 1 at 2.93 Å) and 4 Mg at 3.13 Å"}, "lowest_mixture_of_other_formulas": [{"formula": "IrAl", "space_group": "Pm-3m", "share_of_atoms": 0.6, "formation_energy_eV_per_atom": -1.037, "structure_is_from": "the Materials Project"}, {"formula": "Mg2IrAl", "space_group": "P6_3/mmc", "share_of_atoms": 0.4, "formation_energy_eV_per_atom": -0.562, "structure_is_from": "Alexandria"}], "energy_above_that_mixture_meV_per_atom": 50}, "notes_on_the_results": {"notes": ["Another structure of this formula, one from Alexandria in space group P4/mbm too but with its atoms arranged differently, lies 12 meV per atom below the crystal. That structure has a formation energy of −0.808 eV per atom and 14.9 Å³ per atom, and is listed with 10 atoms in its primitive cell. On its own mesh of k-points, that structure's gap is zero in r²SCAN.", "No lower state came from starting with parallel spins."]}, "run_times": {"relaxation_and_ground_state": ["The learned potential PET-MAD, first guess at the structure, which DFT may not use (10 atoms): 11 s on 4 vCPUs (AMD EPYC).", "Our DFT code, r²SCAN single point, 5 runs (10 atoms): from 11 s (216 k-points, light settings) to 19 s (550 k-points) on 4 vCPUs (Intel Xeon), summing to 75 s.", "Our DFT code, r²SCAN relaxation (10 atoms, 252 k-points, 6 steps): 23 s on 4 vCPUs (Intel Xeon).", "Our DFT code, r²SCAN single point with band energies (10 atoms, 288 k-points, bands at 168 k-points): 9 s on 16 vCPUs (Intel Xeon).", "Our DFT code, r²SCAN single point with density of states (10 atoms, 162 k-points, 1,296-point k-mesh for the density of states): 20 s on 4 vCPUs (Intel Xeon).", "Our DFT code, r²SCAN+SOC single point with density of states (10 atoms, 162 k-points, 1,296-point k-mesh for the density of states): 22 s on 16 vCPUs (Intel Xeon).", "Together these used 17 vCPU-minutes."]}}